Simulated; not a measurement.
{"material": "bilayer Mg₂Ga₂S₅", "family": "van der Waals bilayers", "design": {"layer": "Mg2Ga2S5"}, "joint": "bilayer Mg₂Ga₂S₅", "method": "Two layers in vacuum, at 0 K, with their atoms and lattice relaxed in r²SCAN+rVV10 (PAW, 500 eV, and 700 eV for the lattice). They are also pressed up to 1.2 Å closer and relaxed again, and the lower minimum is kept. Stiffnesses are those between the layers' centres of mass, with each plane of atoms free to move as a whole, and that for shear is the mean of two directions. The parted layers keep the joint's lattice. Where a crystal has two unlike gaps that alternate, only one is calculated. Band gaps are found on a k-mesh, where any spin–orbit shift is r²SCAN's, and any shift to HSE06 is interpolated from a mesh that may be coarser. Energies and forces have no spin–orbit coupling or dipole correction. No other stacking, magnetic order or charge-density wave is sought.", "check_against_measurements": {"summary": "Against the shear modes of few-layer graphene, hBN and 18 stacks of chalcogenides, measured by Raman scattering or pump and probe, the mean shear stiffness was 38% off in a change between two of them, and it met the check's bar only without Bi₂Te₃ (Zhao et al., 2014), which had been set aside beforehand. It was too low in every case, and by 26 to 62% in the tellurides, among them MnBi₂Te₄ (Bartram et al., 2022), the only magnet or ternary, and one crystal's softer direction was threefold off (Froehlicher et al., 2017). Against breathing modes the normal stiffness was too low in 17 of 20 crystals, and most of its error is from Bi₂Te₃ and MnBi₂Te₄, whose measurements others contradict. The gap was 0.15 Å wider on average than 26 bulk crystals' (Crystallography Open Database), or 0.08 Å without the four whose outermost atoms are pnictogens. The work of separation missed its bar, and at 0.19 J/m² off in a change did no better than predicting none.", "properties": {"shear stiffness": {"bar": "met", "least_change_taken_as_resolved": "40%"}, "normal stiffness": {"bar": "missed, with an error in a change of 76% on all 20 crystals, against a bar of 28%, and 104% for predicting no change", "least_change_taken_as_resolved": "80%"}, "gap between the layers": {"bar": "missed, with an error in a change of 0.33 Å, against a bar of 0.15, and 0.64 for predicting no change", "least_change_taken_as_resolved": "0.35 Å"}}, "failed": {"work of separation": "an error in a change of 0.19 J/m², against a bar of 0.10 and 0.19 for predicting no change"}}, "start": "The layers began as they lie in a library's structure of the crystal, which a learned potential had relaxed. The library doesn't list that structure as measured. Their gap began at 3.95 Å. Once relaxed, they were pressed 1.2 Å closer and relaxed again, which led to the same energy, within 0.002 J/m².", "spins": "The calculation has no spin polarisation.", "k_mesh": [17, 17], "values": {"normal_stiffness_GPa_per_nm": 43.5, "breathing_mode_per_cm": 22.2, "breathing_mode_share_of_rigid_motion": 0.99, "shear_stiffness_GPa_per_nm": 12.7, "shear_modes_per_cm": [11.9, 11.9], "gap_between_outermost_nuclei_angstrom": 3.178, "nearest_atoms": "S–S", "nearest_distance_angstrom": 3.83, "work_of_separation_J_per_m2": 0.258, "rigid_pull_angstrom_and_J_per_m2": [[-0.3575, 0.0487], [-0.1775, 0.0098], [0.0025, 0.0], [0.1825, 0.0071], [0.3625, 0.0232], [0.5425, 0.0433], [0.7225, 0.0645], [0.9025, 0.085], [1.0825, 0.104]], "one_layer_as_it_lies_in_the_joint": {"method": "HSE06 plus r²SCAN's spin–orbit shift", "band_gap_eV": 2.48}, "bilayer": {"method": "HSE06 plus r²SCAN's spin–orbit shift", "band_gap_eV": 2.41}}, "structure_before_relaxing": {"lattice_angstrom": [[3.7373, 0.0, 0.0], [-1.8686, 3.2366, 0.0], [0.0, 0.0, 43.2]], "symbols": ["Mg", "S", "Ga", "S", "Mg", "S", "Ga", "S", "S", "Mg", "S", "Ga", "S", "Mg", "S", "Ga", "S", "S"], "positions_angstrom": [[0.0, 2.158, 15.085], [0.0, 0.0, 13.588], [1.869, 1.079, 18.613], [1.869, 1.079, 16.416], [1.869, 1.079, 12.091], [0.0, 2.158, 19.625], [0.0, 2.158, 8.563], [0.0, 2.158, 10.76], [1.869, 1.079, 7.551], [0.0, 2.158, 31.109], [0.0, 0.0, 29.612], [1.869, 1.079, 34.637], [1.869, 1.079, 32.44], [1.869, 1.079, 28.115], [0.0, 2.158, 35.649], [0.0, 2.158, 24.587], [0.0, 2.158, 26.784], [1.869, 1.079, 23.575]], "layer": [0, 0, 0, 0, 0, 0, 0, 0, 0, 1, 1, 1, 1, 1, 1, 1, 1, 1]}, "structure": {"lattice_angstrom": [[3.689, 0.0, 0.0], [-1.8445, 3.1947, 0.0], [0.0, 0.0, 43.2]], "symbols": ["Mg", "S", "Ga", "S", "Mg", "S", "Ga", "S", "S", "Mg", "S", "Ga", "S", "Mg", "S", "Ga", "S", "S"], "positions_angstrom": [[0.0, 2.13, 15.498], [0.0, 0.0, 13.988], [1.844, 1.065, 19.019], [1.844, 1.065, 16.84], [1.844, 1.065, 12.478], [0.0, 2.13, 20.01], [0.0, 2.13, 8.957], [0.0, 2.13, 11.136], [1.844, 1.065, 7.964], [0.0, 2.13, 30.72], [0.0, 0.0, 29.209], [1.844, 1.065, 34.241], [1.844, 1.065, 32.061], [1.844, 1.065, 27.699], [0.0, 2.13, 35.234], [0.0, 2.13, 24.178], [0.0, 2.13, 26.358], [1.844, 1.065, 23.188]], "layer": [0, 0, 0, 0, 0, 0, 0, 0, 0, 1, 1, 1, 1, 1, 1, 1, 1, 1]}, "run_times": ["r²SCAN+rVV10 relaxation of the lattice in the DFT code, 2 runs (18 atoms): 154 to 309 s each on 16 vCPUs (Intel Xeon).", "r²SCAN+rVV10 relaxation, 3 runs (9 to 18 atoms): 9 to 39 s each on 16 vCPUs (AMD EPYC, Intel Xeon).", "r²SCAN+rVV10 single points, 13 runs (18 atoms): 40 to 1,152 s each on 16 vCPUs (AMD EPYC, Intel Xeon).", "r²SCAN+rVV10 band edges, 4 runs (9 to 18 atoms): 6 to 13 s each on 16 vCPUs (AMD EPYC, Intel Xeon).", "r²SCAN spin–orbit band edges (9 atoms): 26 s on 16 vCPUs (AMD EPYC).", "HSE06 band edges, 2 runs (9 to 18 atoms): 19 to 47 s each on 16 vCPUs (AMD EPYC).", "r²SCAN spin–orbit band edges (18 atoms): 30 s on 60 vCPUs (AMD EPYC)."]}